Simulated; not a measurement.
{"formula": "BaLaMgSbO6", "space_group": "F-43m", "property": "lattice thermal conductivity", "of": {"temperature_K": 300}, "method": {"name": "harmonic phonons by finite displacements in r²SCAN", "program": "Our DFT code for the forces and phonopy 4.13 for the interpolation, with our own scripts for the force constants and sums", "known_error": "In our tests of r²SCAN, 11 of 136 crystals with a measured structure had an imaginary mode, and in 7 crystals whose lowest mode was at 20i to 73i cm⁻¹, VASP's lay within 9 cm⁻¹ of it."}, "notes": ["The values leave out spin–orbit coupling.", "The remaining notes are on the crystal's structure and ground state.", "The gap in r²SCAN is typically 20 to 30% too narrow, by our tests."], "caution": "Some of these results are doubtful; see the notes after them.", "structure": {"cell": {"a": 8.038}, "sites": [["Ba", "4a", 0, 0, 0], ["La", "4b", 0.5, 0.5, 0.5], ["Mg", "4c", 0.25, 0.25, 0.25], ["Sb", "4d", 0.75, 0.75, 0.75], ["O", "24g", 0.5048, 0.25, 0.25]], "relaxed_in": "r²SCAN", "starting_structure": "a calculated one from the Alexandria database"}, "values": {"conductivity_W_per_m_K": null}, "ground_state": {"method": "r²SCAN", "program": "our DFT code", "energy_above_hull_meV_per_atom": 50, "magnetic_order": "none"}, "notes_on_the_results": {"notes": ["No conductivity was calculated, since the Boltzmann equation needs every phonon to be real.", "There are imaginary modes at 8 of the 8 wavevectors that were calculated. The lowest calculated mode is 181i cm⁻¹ at Γ. It has 100% of its kinetic energy on O. O moves furthest. So the crystal would distort at 0 K, unless zero-point motion prevents it. Heat can make such a structure stable, which harmonic phonons can't show.", "The remaining notes are on the crystal's structure and ground state.", "The crystal lies 50 meV per atom above another structure of this formula, one from our own calculations in space group P2_1/m."]}, "run_times": {"this_property": ["Our DFT code, r²SCAN single point, 20 runs: from 8 s (10 atoms, 4×4×4 k-mesh) to 22 s (20 atoms, 32 k-points) on 4 vCPUs (AMD EPYC), summing to 5.7 min.", "Our DFT code, r²SCAN single point, 44 runs (40 atoms, 16 k-points): 11 to 19 s each on 16 vCPUs (AMD EPYC), summing to 11 min.", "Our DFT code, r²SCAN DFPT permittivity and Born charges with their ground state (10 atoms, 4×4×4 k-mesh, further k-points of its own for the field's response): 14 s on 4 vCPUs (AMD EPYC).", "phonopy, phonon spectrum and thermal properties from given force constants (10 atoms): 3 s on 4 vCPUs (AMD EPYC).", "phonopy, phonon density of states from given force constants (10 atoms): 3 s on 4 vCPUs (AMD EPYC).", "Together these used 3.4 vCPU-hours."]}}